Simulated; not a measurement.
{"formula": "La2ZrSe5", "space_group": "Pnma", "property": "relaxed structure and formation energy", "method": {"name": "r²SCAN+rVV10", "program": "dft", "known_error": "On compounds with a large volume per atom in our tests, it missed measured formation enthalpies by 0.06 eV per atom and volumes by 1.7% on average. Its competing phases and elements may have used any of our builds. Put on one zero, their energies agreed within 0.13 meV per atom in nine of ten, but about one magnetic run in fifty ended in another state."}, "notes": ["A learned potential took the relaxation's first steps, and DFT finished it. No distortion of lower symmetry was looked for, except any that an order of spins or orbitals brings, so the crystal may be unstable against one.", "The hull is built from a list of measured and predicted phases of these elements, in the same method. Most of those were relaxed by a learned potential and then loosely by DFT, which in a few left the potential's cell as it was.", "In our tests the cohesive energies of 22 transition metals missed by 0.4 eV per atom on average, and a compound carries its elements' errors in proportion.", "A label such as Se1 counts that element's sites, in the structure's order.", "Our list of phases has no other structure of this formula, so none was compared."], "caution": "Some of these results are doubtful; see the notes after them.", "values": {"formation_energy_eV_per_atom": -2.102, "energy_above_hull_meV_per_atom": 0, "cohesive_energy_eV_per_atom": 5.6, "band_gap_eV": 1.07, "gap_is_direct": true, "least_direct_gap_eV": 1.07, "density_g_per_cm3": 6.39, "volume_Å3_per_atom": 24.82, "magnetic_order": "none", "dimensions_of_bonding": 3, "is_polar": false, "nearest_neighbours_Å": {"Zr–Se": 2.69, "La–Se": 3.02}, "neighbours": {"La": "9 Se (8 at 3.02 to 3.19 and 1 at 3.62 Å)", "Zr": "7 Se at 2.69 to 2.86 Å", "Se1": "1 Zr at 2.85 Å and 4 La (2 at 3.02 and 2 at 3.06 Å)", "Se2": "1 Zr at 2.75 Å and 4 La (2 at 3.11 and 2 at 3.17 Å)", "Se3": "1 Zr at 2.71 Å and 4 La (2 at 3.07 and 2 at 3.09 Å)", "Se4": "2 Zr at 2.69 and 2.86 Å (106° apart) and 3 La (1 at 3.18, 1 at 3.19 and 1 at 3.62 Å)"}, "lowest_mixture_of_other_formulas": [{"formula": "La2Se3", "space_group": "Pnma", "share_of_atoms": 0.625, "formation_energy_eV_per_atom": -2.356, "structure_is_by_analogy": true}, {"formula": "ZrSe2", "space_group": "P-3m1", "share_of_atoms": 0.375, "formation_energy_eV_per_atom": -1.57, "structure_is_from": "the Materials Project"}], "energy_above_that_mixture_meV_per_atom": -41}, "structure": {"cell": {"a": 11.999, "b": 8.558, "c": 7.734}, "sites": [["La", "8d", 0.1724, 0.0001, 0.0568], ["Zr", "4c", 0.0099, 0.25, 0.5756], ["Se", "4c", 0.0048, 0.25, 0.9445], ["Se", "4c", 0.1913, 0.25, 0.3572], ["Se", "4c", 0.2908, 0.25, 0.8388], ["Se", "8d", 0.0747, 0.5366, 0.6771]], "relaxed_in": "r²SCAN+rVV10", "before_relaxation": {"source": "a calculated one from the Materials Project", "space_group": "Pnma", "cell": {"a": 12.076, "b": 8.57, "c": 7.774}, "sites": [["La", "8d", 0.1727, 0, 0.0554], ["Zr", "4c", 0.0095, 0.25, 0.575], ["Se", "4c", 0.0047, 0.25, 0.9435], ["Se", "4c", 0.1907, 0.25, 0.3571], ["Se", "4c", 0.2913, 0.25, 0.8387], ["Se", "8d", 0.0755, 0.5359, 0.6761]]}}, "notes_on_the_results": {"notes": ["Through its 9 Se, La shares faces with 5 La and 1 Zr, edges with 4 Zr, and corners with 8 La and 1 Zr. Through its 7 Se, Zr shares faces with 2 La, edges with 8 La and 2 Zr, and corners with 2 La.", "The formation energy is relative to double hcp La, ω-Zr (lower in r²SCAN+rVV10 than its usual form) and trigonal Se.", "The relaxed crystal is itself among the listed phases, one from the Materials Project, and the Materials Project or the COD lists a sample in its space group.", "No moments survive from a start with parallel spins.", "The band gap is direct, at Γ.", "At its size, the gap in r²SCAN+rVV10 is typically 20 to 40% too narrow, by our tests, and can be under half the real one."]}, "run_times": {"relaxation_and_ground_state": ["The learned potential PET-MAD, first guess at the structure, which DFT may not use (32 atoms): 17 s on 4 vCPUs (AMD EPYC).", "r²SCAN+rVV10 single point, 2 runs (32 atoms): 21 s (18 k-points, spin-polarised) and 25 s (72 k-points) on 16 vCPUs (AMD EPYC).", "r²SCAN+rVV10 relaxation (32 atoms, 18 k-points, 7 steps): 28 s on 16 vCPUs (AMD EPYC).", "r²SCAN+rVV10 single point with band energies, 2 runs (32 atoms, 18 k-points): 12 s (bands at 4 k-points) and 40 s (bands at 47 k-points) on 16 vCPUs (AMD EPYC).", "Together these used 35 vCPU-minutes."]}}